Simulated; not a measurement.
{"title": "HF turning OH into H₂O, with a second HF as the proton's relay, on chlorinated α-Al₂O₃(0001), with 5.1 terminal Cl and 5.1 bridging OH per nm²", "sort": "an anion's removal by an acid", "process": "chemical etching, by neutral molecules or atoms in a vacuum, with no ions, light or solvent", "equation": "*AlCl + *OH + HF(g) + HF(g) → *AlCl–F + HF(g) + H₂O(g)", "notation": "A star marks an atom that is bound to the rest of the solid, a dot a dangling bond, and (g) one molecule or atom in the gas. A cation is written with every halogen that touches it, shared ones included, and without its other anions, so that isn't its valence.", "surface": "chlorinated α-Al₂O₃(0001), with 5.1 terminal Cl and 5.1 bridging OH per nm².", "molecules": ["HF, hydrogen fluoride"], "series": [{"series": "A molecule parts over two of the surface's atoms (the etchant: HF; the surface: chlorinated α-Al₂O₃(0001), with 5.1 terminal Cl and 5.1 bridging OH per nm²; the site: 1; the cation's halogens: Cl; the atoms to which its halves are drawn: Al and OH)", "what_changes": "the proton's relay", "here": "HF"}], "method": {"slab": "The slab was cut from the bulk crystal, with 4 Al–O₃–Al layers, of which the lowest is held. One HCl was split at each outer Al. Its back has the same ending, which is held too. For this record DFT relaxed all but the 49 held atoms of the slab's 168 (Al₅₆H₁₄O₈₄Cl₁₄), in a periodic cell of 12.58 by 12.58 Å at 120° (1.37 nm²) that is 27.5 Å high. The cell's sides and the held atoms' places were set beforehand, with our DFT code, another plane-wave PAW code.", "dft": "Plane-wave PAW DFT in VASP 6.6.1, with a cutoff of 500 eV, the Γ point alone, Gaussian smearing of 0.01 eV and a dipole correction. Each gas is one molecule in a box, at the same cutoff. The PAW datasets are VASP's Al, Cl_h, F_GW_new, H_GW and O_GW_new, whose projectors are applied in real space on slabs. Structures were converged on r²SCAN+rVV10's own forces, to 0.03 eV/Å unless a doubt says otherwise, by our optimiser, in which a learned potential only chooses the next point. Each energy is then a single point from a fresh start, with its total moment held at a whole number. Where a closed shell on a slab had orbitals that polarise easily, or a narrow gap, a start with opposed moments was tried too, and a triplet if that won, if the gap was narrow or, in r²SCAN+rVV10, if one atom had filled and empty levels close together. A molecule with a small gap was tried at other total moments. Other methods began from r²SCAN+rVV10's moments, and on a slab kept an open shell's total. The lowest state is given, and that search can miss a lower one. The values in HSE06-D3(BJ), rev-vdW-DF2 and RPBE are such single points on r²SCAN+rVV10's structures, and not those methods' own minima or saddles. RPBE has no dispersion term, so can put a state that dispersion binds, as it does a large adsorbed molecule, far too high. Short launches in RPBE start each run, seed its spins, and print the charges of r²SCAN+rVV10's orbitals, which they then hold still. Their energies and forces, of which VASP can warn, aren't used. HSE06's exact exchange is on VASP's coarser grid (PRECFOCK = Fast), which by an estimate puts about 1% of such cases off by 0.02 to 0.05 eV, or over 10% of a small value.", "search": "Paths were searched with the potential PET-MAD (PET-MAD-S 1.6, learned from r²SCAN without spin), with D3(BJ) added. From 1 choice of reacting atoms it relaxed 163 poses with the bonds half made, tried to climb from 13 of them to saddles, and drove the bonds from 16 other starts, and found 19 paths, repeats included. 2 of the lowest paths were then tried in DFT. The record gives one that runs downhill from the gas if there is one, and otherwise the lowest, preferring those without side reactions. Each saddle has a negative curvature in DFT, and was followed down on both sides. A lower path, or another reaction altogether, may exist. Any barrier between the gas and the path's start wasn't searched for in DFT. Beside those counts, a second search from 27 new starts, with another learned potential, offered DFT one further path. The lowest product was also sought by a second search, from new starts.", "zero_point_terms": "They are harmonic, from the vibrations of 9 atoms at and around the reacting bonds, with all the others held. DFT's are from central differences of 0.03 Å, which soften the turning of an X–H, so that a free H₂'s or HF's reads up to about 200i cm⁻¹. "}, "known_errors": ["This sort of step hasn't been checked against measurements. Where 17 saddles from the same search were set against experiments, mostly for small molecules on silicon and metals, r²SCAN+rVV10's energy from the gas was off by 0.38 eV on average (70% of their mean size), and too low in 16. These checks, and any counts of repeated searches, are from calculations in our DFT code, another code. The quickest 26 of 28 steps that were searched afresh in both codes had the same sort of outcome, though in one a search found only a part of the path. Their r²SCAN+rVV10 barriers and other energies differed by a mean 0.018 eV (under 2%), and by at most 0.05 eV but for two reaction energies (0.13 and 0.28 eV), whose searches probably found different products. The other 2 weren't compared.", "In a random 44 steps with a whole barrier, a harder search from another seed moved that by a mean 0.04 eV (3%), and lowered no highest saddle by over 0.05 eV, but in two it found only a barrier 0.3 or 0.5 eV (5 or 48%) higher. Of eight with a partial or stray path, it lowered one by 1.05 eV (75% of those barriers' mean). Of 11 with no barrier, it gave a saddle in one. ", "Energies are electronic ones, extrapolated to no smearing, with no zero-point, thermal or entropy terms and no spin–orbit coupling. They hold for this slab and coverage, and the slab's size wasn't varied for this case."], "doubts": ["Some of these results are doubtful; see the notes after them."], "reacting_bonds": {"mechanism_searched": "The molecule's F goes to Al. Its H goes to OH, which leaves as H₂O. The proton goes by way of a second HF, which takes it and gives up one of its own.", "site_and_mechanism": "over two bonded atoms", "bonds_to_form": ["Al148–F169", "F171–H170", "O143–H172"], "bonds_to_break": ["F169–H170", "F171–H172"], "bonds_free_to_break_or_stay": ["O143–Al119", "O143–Al121", "O143–Al148"]}, "outcome": "One saddle was found on the path. The path's end is barely a minimum, and would hardly last. Once what leaves is taken away, F169 moves by 3.0 Å and bonds to Al121 and Al119. No path with both motions was calculated, and one may rise higher.", "values": [{"quantity": "barrier", "definition": "The energy of the saddle less that of the adsorbed complex. The path itself starts 0.11 eV above the latter, and no barrier between those two was calculated.", "eV": {"r²SCAN+rVV10": 1.35, "HSE06-D3(BJ)": 1.47, "rev-vdW-DF2": 1.23, "RPBE": 1.36}, "agreement": "The slab's 3 methods with dispersion span 0.24 eV, or 18% of r²SCAN+rVV10's value.", "zero_point_term_to_add_eV": {"r²SCAN+rVV10": -0.06}}, {"quantity": "saddle's energy from the gas", "definition": "The energy of the saddle less that of the reactants apart. It's negative where the saddle lies below the gas's level.", "eV": {"r²SCAN+rVV10": 0.33, "HSE06-D3(BJ)": 0.63, "rev-vdW-DF2": 0.34, "RPBE": 1.28}, "agreement": "The slab's 3 methods with dispersion agree on the sign, and span 0.30 eV, or 91% of r²SCAN+rVV10's value. RPBE, without dispersion, has the same sign as r²SCAN+rVV10.", "zero_point_term_to_add_eV": {"r²SCAN+rVV10": 0.06}}, {"quantity": "reverse barrier", "definition": "The energy of the saddle less that of the path's end.", "eV": {"r²SCAN+rVV10": 0.02, "HSE06-D3(BJ)": 0.03, "rev-vdW-DF2": 0.02, "RPBE": 0.05}, "agreement": "The slab's 3 methods with dispersion span 0.01 eV.", "zero_point_term_to_add_eV": {"r²SCAN+rVV10": -0.08}}, {"quantity": "adsorption energy", "definition": "The energy of the adsorbed complex less that of the reactants apart. It's negative where the gas binds, before it reacts. Only places near the reacting sites were searched.", "eV": {"r²SCAN+rVV10": -1.02, "HSE06-D3(BJ)": -0.83, "rev-vdW-DF2": -0.9, "RPBE": -0.07}, "agreement": "The slab's 3 methods with dispersion agree on the sign, and span 0.19 eV, or 19% of r²SCAN+rVV10's value. RPBE, without dispersion, has the same sign as r²SCAN+rVV10.", "zero_point_term_to_add_eV": {"r²SCAN+rVV10": 0.12}}, {"quantity": "reaction energy", "definition": "The energy of the products apart less that of the reactants apart. It's negative where the step releases energy. The surface after was relaxed from this path's end, and may not be in its lowest form.", "eV": {"r²SCAN+rVV10": -0.11, "HSE06-D3(BJ)": -0.03, "rev-vdW-DF2": -0.13, "RPBE": -0.34}, "agreement": "The slab's 3 methods with dispersion agree on the sign, and span 0.10 eV, or 91% of r²SCAN+rVV10's value. RPBE, without dispersion, has the same sign as r²SCAN+rVV10.", "zero_point_term_to_add_eV": {"r²SCAN+rVV10": -0.02}}, {"quantity": "reaction energy before anything leaves", "definition": "The energy of the path's end less that of the reactants apart.", "eV": {"r²SCAN+rVV10": 0.31, "HSE06-D3(BJ)": 0.6, "rev-vdW-DF2": 0.32, "RPBE": 1.24}, "agreement": "The slab's 3 methods with dispersion agree on the sign, and span 0.29 eV, or 94% of r²SCAN+rVV10's value. RPBE, without dispersion, has the same sign as r²SCAN+rVV10.", "zero_point_term_to_add_eV": {"r²SCAN+rVV10": 0.14}}, {"quantity": "desorption energy of what leaves", "definition": "The energy of the products apart less that of the path's end. It includes the surface's relaxation afterwards, and no barrier to it was searched for.", "eV": {"r²SCAN+rVV10": -0.43, "HSE06-D3(BJ)": -0.63, "rev-vdW-DF2": -0.45, "RPBE": -1.58}, "agreement": "The slab's 3 methods with dispersion agree on the sign, and span 0.20 eV, or 47% of r²SCAN+rVV10's value. RPBE, without dispersion, has the same sign as r²SCAN+rVV10.", "zero_point_term_to_add_eV": {"r²SCAN+rVV10": -0.16}}], "rate_constants": {"about": "log₁₀ of rates in s⁻¹ over one saddle at one site, by harmonic transition-state theory. Each takes its method's energies, and r²SCAN+rVV10's quantum vibrations of the atoms that the zero-point terms cover, with those under 50 cm⁻¹ raised to that. The spread is that of the methods with dispersion. It isn't the whole error, since tunnelling, other paths, anharmonic motion and the other atoms' entropy are left out. None is given where a barrier is too low for the theory, or from a molecule that the method binds by under 3kT. They haven't been checked against measurements, and aren't rates of growth or etching.", "tables": [{"of": "From the adsorbed complex over the saddle. The molecule can desorb instead, so this doesn't rank gases by how readily they react.", "rates": [{"celsius": 25, "log10_per_second": {"r²SCAN+rVV10": -9.5, "HSE06-D3(BJ)": -11.5, "rev-vdW-DF2": -7.6, "RPBE": null}, "spread_in_decades": 3.9}, {"celsius": 250, "log10_per_second": {"r²SCAN+rVV10": -0.3, "HSE06-D3(BJ)": -1.5, "rev-vdW-DF2": 0.8, "RPBE": null}, "spread_in_decades": 2.3}, {"celsius": 600, "log10_per_second": {"r²SCAN+rVV10": 4.4, "HSE06-D3(BJ)": 3.8, "rev-vdW-DF2": 5.1, "RPBE": null}, "spread_in_decades": 1.3}]}]}, "notes": ["A separate search over sites and conformers found no product of this equation alone that lies more than 0.05 eV below this path's."], "states": {"about": "All of these are r²SCAN+rVV10's, unless a key names another method. An atom's number is its place in the cell, and a bonded neighbour is any atom within about 1.3 times the sum of the covalent radii, which at a saddle can be a mere contact. Energies count from the surface before the step, with any arriving gas far away. An imaginary wavenumber is from DFT's curvature along a direction that the optimiser's model gave, so its size is roughly a lower limit. Stiff vibrations are the harmonic ones above 1300 cm⁻¹, of the atoms around the reacting bonds alone. A slab's gap and edges are those of the whole thin slab at its k-points, surface states and underside included, so they aren't the material's own. Where a molecule has no bound empty level, its LUMO is a state of its box. The dipole is the whole cell's, and is positive where its positive end is on top. Bader's charges are from VASP's smooth valence density, in basins that critic2 found, and in tests lay up to 0.23 e from those of our DFT code (about 6% of Si's, and 10% of H's). ", "in_order": [{"state": "the surface before the step", "is": "a minimum", "lengths_Å": {"O143–Al119": 2.11, "O143–Al121": 1.92, "O143–Al148": 1.84}, "stiff_vibrations_per_cm": [3599], "bonded_neighbours_Å": {"Al119": "O112 1.86, O129 1.86, O139 1.88, O98 1.89, O102 1.90, O143 2.11", "Al121": "O137 1.78, O130 1.80, O95 1.90, O107 1.92, O143 1.92, O102 1.98", "O143": "H161 0.98, Al148 1.84, Al121 1.92, Al119 2.11", "Al148": "O135 1.74, O133 1.75, O143 1.84, Cl166 2.09"}, "bader_charges_e": {"Al119": 2.51, "Al121": 2.51, "O143": -1.53, "Al148": 2.46}, "gap_eV": {"r²SCAN+rVV10": 5.96, "HSE06-D3(BJ)": 6.88}, "band_edges_from_the_vacuum_eV": {"r²SCAN+rVV10": {"highest_filled": -8.77, "lowest_empty": -2.81}, "HSE06-D3(BJ)": {"highest_filled": -9.46, "lowest_empty": -2.58}}, "dipole_e_Å": -0.01}, {"state": "the first arriving gas", "is": "a molecule of HF", "lengths_Å": {"F169–H170": 0.92}, "stiff_vibrations_per_cm": [4055], "bonded_neighbours_Å": {"F169": "H170 0.92", "H170": "F169 0.92"}, "bader_charges_e": {"F169": -0.77, "H170": 0.77}, "homo_lumo_gap_eV": {"r²SCAN+rVV10": 9.72, "HSE06-D3(BJ)": 10.73}}, {"state": "the second arriving gas", "is": "a molecule of HF", "lengths_Å": {"F171–H172": 0.92}, "stiff_vibrations_per_cm": [4055], "bonded_neighbours_Å": {"F171": "H172 0.92", "H172": "F171 0.92"}, "bader_charges_e": {"F171": -0.77, "H172": 0.77}, "homo_lumo_gap_eV": {"r²SCAN+rVV10": 9.72, "HSE06-D3(BJ)": 10.73}}, {"state": "the adsorbed complex", "is": "a minimum off the path, the lowest that was found with the gas whole, which may lie at another site", "energy_eV": -1.02, "lengths_Å": {"F171–H170": 4.55, "F169–H170": 0.95, "F171–H172": 0.95, "H172–Cl163": 1.98, "H170–Cl168": 1.98}, "stiff_vibrations_per_cm": [3217, 3356, 3380], "bonded_neighbours_Å": {"Cl163": "Al154 2.14", "Cl168": "Al151 2.14", "F169": "H170 0.95", "H170": "F169 0.95", "F171": "H172 0.95", "H172": "F171 0.95"}, "bader_charges_e": {"Cl163": -0.77, "Cl168": -0.77, "F169": -0.81, "H170": 0.76, "F171": -0.81, "H172": 0.76, "sum over the atoms from the gas": -0.09}, "gap_eV": {"r²SCAN+rVV10": 5.96, "HSE06-D3(BJ)": 6.88}, "dipole_e_Å": 0.28}, {"state": "the path's start", "is": "a minimum", "energy_eV": -0.91, "lengths_Å": {"Al148–F169": 3.56, "F171–H170": 1.8, "O143–H172": 3.26, "F169–H170": 0.94, "F171–H172": 0.95, "O143–Al119": 2.15, "O143–Al121": 1.95, "O143–Al148": 1.85}}, {"state": "the saddle", "is": "a saddle", "energy_eV": 0.33, "lengths_Å": {"Al148–F169": 1.85, "F171–H170": 1.11, "O143–H172": 1.13, "F169–H170": 1.18, "F171–H172": 1.23, "O143–Al119": 2.68, "O143–Al121": 2.37, "O143–Al148": 1.93}, "angles_deg": {"H170–F169–Al148": 117, "O143–Al148–F169": 85, "F169–H170–F171": 157, "H172–F171–H170": 86, "F171–H172–O143": 166, "Al119–O143–H172": 130, "Al121–O143–H172": 95, "Al148–O143–H172": 106}, "imaginary_wavenumber_per_cm": 331, "stiff_vibrations_per_cm": [1466, 1714, 2029, 2936], "bonded_neighbours_Å": {"Al119": "O112 1.78, O102 1.85, O98 1.85, O129 1.86, O139 1.91", "Al121": "O137 1.77, O130 1.79, O95 1.88, O107 1.88, O102 1.98, O143 2.37", "O143": "H161 1.01, H172 1.13, Al148 1.93, Al121 2.37", "Al148": "O135 1.75, O133 1.86, O143 1.93, F169 1.85, Cl166 2.20", "F169": "H170 1.18, Al148 1.85", "H170": "F171 1.11, F169 1.18", "F171": "H170 1.11, H172 1.23", "H172": "O143 1.13, F171 1.23"}, "bader_charges_e": {"Al119": 2.5, "Al121": 2.5, "O143": -1.48, "Al148": 2.49, "F169": -0.83, "H170": 0.75, "F171": -0.76, "H172": 0.69}, "gap_eV": {"r²SCAN+rVV10": 5.44, "HSE06-D3(BJ)": 6.37}, "dipole_e_Å": -0.08}, {"state": "the path's end", "is": "a minimum", "energy_eV": 0.31, "lengths_Å": {"Al148–F169": 1.79, "F171–H170": 1.02, "O143–H172": 1.04, "F169–H170": 1.33, "F171–H172": 1.41, "O143–Al119": 2.68, "O143–Al121": 2.46, "O143–Al148": 1.95}, "stiff_vibrations_per_cm": [1359, 1615, 2225, 2657, 2768], "bonded_neighbours_Å": {"Al119": "O112 1.78, O102 1.85, O98 1.85, O129 1.86, O139 1.92", "Al121": "O137 1.77, O130 1.78, O95 1.86, O107 1.88, O102 1.98", "O143": "H161 1.02, H172 1.04, Al148 1.95", "Al148": "O135 1.76, O133 1.87, O143 1.95, F169 1.79, Cl166 2.21", "F169": "Al148 1.79", "H170": "F171 1.02", "F171": "H170 1.02", "H172": "O143 1.04"}, "bader_charges_e": {"Al119": 2.5, "Al121": 2.5, "O143": -1.48, "Al148": 2.49, "F169": -0.84, "H170": 0.77, "F171": -0.79, "H172": 0.7}, "gap_eV": {"r²SCAN+rVV10": 5.37, "HSE06-D3(BJ)": 6.29}, "dipole_e_Å": -0.13}, {"state": "the surface after the step", "is": "a minimum", "lengths_Å": {"Al148–F169": 1.81}, "bonded_neighbours_Å": {"Al119": "O112 1.84, O129 1.85, O139 1.87, O98 1.89, O102 1.90, F169 2.14", "Al121": "O137 1.77, O130 1.80, O95 1.88, O107 1.91, O102 1.96, F169 1.90", "Al148": "O135 1.74, O133 1.75, F169 1.81, Cl166 2.07", "F169": "Al148 1.81, Al121 1.90, Al119 2.14"}, "bader_charges_e": {"Al119": 2.52, "Al121": 2.51, "Al148": 2.46, "F169": -0.91}, "gap_eV": {"r²SCAN+rVV10": 5.94, "HSE06-D3(BJ)": 6.85}, "band_edges_from_the_vacuum_eV": {"r²SCAN+rVV10": {"highest_filled": -8.79, "lowest_empty": -2.85}, "HSE06-D3(BJ)": {"highest_filled": -9.48, "lowest_empty": -2.63}}, "dipole_e_Å": -0.05, "other_bonds_since_the_reactants": "Al119–F169 and Al121–F169 formed"}, {"state": "the first leaving gas", "is": "a molecule of HF", "lengths_Å": {"F171–H170": 0.92}, "stiff_vibrations_per_cm": [4054], "bonded_neighbours_Å": {"H170": "F171 0.92", "F171": "H170 0.92"}, "bader_charges_e": {"H170": 0.78, "F171": -0.78}, "homo_lumo_gap_eV": {"r²SCAN+rVV10": 9.72, "HSE06-D3(BJ)": 10.73}}, {"state": "the second leaving gas", "is": "a molecule of H₂O", "lengths_Å": {"O143–H172": 0.96}, "stiff_vibrations_per_cm": [1636, 3782, 3885], "bonded_neighbours_Å": {"O143": "H172 0.96, H161 0.96", "H172": "O143 0.96"}, "bader_charges_e": {"O143": -1.24, "H172": 0.62}, "homo_lumo_gap_eV": {"r²SCAN+rVV10": 7.2, "HSE06-D3(BJ)": 7.96}}]}, "structures": {"about": "Positions in Å of the reacting groups and the atoms that hold them, with the vacuum along +z. The minima and saddles are r²SCAN+rVV10's. The slab is periodic in its plane, so two bonded atoms may be printed a cell apart.", "the path's start": "O95 8.36 0.07 13.06; O98 7.45 4.74 13.05; O102 6.73 2.05 13.09; O107 9.17 2.51 13.11; O112 4.68 4.06 13.10; Al119 6.25 3.63 14.01; Al121 8.15 1.47 14.35; O129 5.20 2.61 15.17; O130 9.69 1.03 15.19; O133 8.77 5.73 15.11; O135 10.57 3.52 15.16; O137 6.99 0.42 15.20; O139 6.08 5.08 15.18; O143 7.81 3.08 15.39; Al148 9.16 4.23 15.89; H161 7.27 2.94 16.19; Cl166 9.50 4.74 17.90; F169 11.02 1.80 17.70; H170 10.11 1.71 17.92; F171 8.32 1.93 17.93; H172 7.58 1.39 18.17", "the saddle": "O95 8.36 0.07 13.07; O98 7.45 4.71 13.04; O102 6.74 2.05 13.07; O107 9.16 2.52 13.14; O112 4.63 4.09 13.06; Al119 6.17 3.63 13.84; Al121 8.16 1.45 14.32; O129 5.22 2.63 15.09; O130 9.68 1.07 15.18; O133 8.82 5.61 15.16; O135 10.64 3.55 15.18; O137 6.98 0.46 15.20; O139 6.12 5.00 15.17; O143 7.83 3.19 15.89; Al148 9.42 4.23 16.25; H161 7.07 3.86 15.90; Cl166 10.00 5.68 17.80; F169 9.78 2.93 17.52; H170 8.88 2.24 17.83; F171 7.86 1.81 17.79; H172 7.70 2.51 16.78", "the path's end": "O95 8.36 0.07 13.06; O98 7.45 4.71 13.04; O102 6.74 2.05 13.07; O107 9.16 2.52 13.14; O112 4.63 4.09 13.06; Al119 6.17 3.63 13.83; Al121 8.16 1.43 14.31; O129 5.22 2.63 15.09; O130 9.67 1.07 15.18; O133 8.82 5.61 15.16; O135 10.63 3.56 15.19; O137 6.98 0.47 15.20; O139 6.13 5.00 15.17; O143 7.80 3.25 15.93; Al148 9.44 4.24 16.28; H161 7.04 3.93 15.91; Cl166 10.03 5.74 17.80; F169 9.74 2.99 17.52; H170 8.76 2.17 17.91; F171 7.83 1.78 17.87; H172 7.66 2.61 16.74"}, "notes_on_the_results": {"doubts": ["What leaves is still bonded at the path's end (O143–Al148), yet its leaving costs little or nothing. The surface's rearrangement afterwards probably hides that cost, so the desorption energy and the largest rise may be far too low."]}, "run_times": ["search for the step's paths with the learned potential PET-MAD and D3(BJ) (172 atoms): 7,308 s on 16 vCPUs (AMD EPYC).", "starts for a second search with the learned potential PET-MAD and D3(BJ) (172 atoms): 424 s on 8 vCPUs (AMD EPYC).", "searches for saddles and their ends with a learned potential, and not DFT (172 atoms): 78 s on one shared H100.", "single points on a second search's paths with the learned potential PET-MAD and D3(BJ) (172 atoms): 208 s on 4 vCPUs (AMD EPYC).", "r²SCAN+rVV10 relaxation in VASP, with the learned potential PET-MAD choosing the steps, 13 runs (167 to 172 atoms): 545 to 4,772 s each on 32 vCPUs (AMD EPYC, Intel Xeon).", "r²SCAN+rVV10 single point in VASP, after a rough start in RPBE, 16 runs (167 to 172 atoms): 281 to 628 s each on 32 vCPUs (AMD EPYC, Intel Xeon).", "r²SCAN+rVV10 relaxation of a molecule in VASP, with the learned potential PET-MAD choosing the steps, 3 runs (2 to 3 atoms): 67 to 112 s each on 8 vCPUs (AMD EPYC).", "r²SCAN+rVV10 single point of a molecule in VASP, after a rough start in RPBE, 3 runs (2 to 3 atoms): 81 to 98 s each on 8 vCPUs (AMD EPYC).", "r²SCAN+rVV10 search for saddles and their ends in VASP, with the learned potential PET-MAD choosing the steps (172 atoms): 5,807 s on 32 vCPUs (Intel Xeon).", "search for the lowest product with the learned potential PET-MAD and D3(BJ), 2 runs (170 to 172 atoms): 547 to 694 s each on 16 vCPUs (AMD EPYC).", "first guesses at the step's saddles with the learned potential PET-MAD and D3(BJ) (170 atoms): 472 s on 16 vCPUs (AMD EPYC).", "relaxations with a learned potential, and not DFT (167 atoms): 20 s on one shared H100.", "checks of the proposed structures with the learned potential PET-MAD and D3(BJ) (170 atoms): 107 s on 8 vCPUs (AMD EPYC).", "relaxations with the learned potential PET-MAD and D3(BJ) (167 atoms): 120 s on 8 vCPUs (AMD EPYC).", "rev-vdW-DF2 single point of a molecule in VASP, after a rough start in RPBE, 3 runs (2 to 3 atoms): 34 to 39 s each on 8 vCPUs (AMD EPYC, Intel Xeon).", "RPBE single point of a molecule in VASP, after a rough start in RPBE, 3 runs (2 to 3 atoms): 16 to 20 s each on 8 vCPUs (AMD EPYC, Intel Xeon).", "HSE06-D3(BJ) single point of a molecule in VASP, after a rough start in RPBE, 3 runs (2 to 3 atoms): 22 to 30 s each on 8 vCPUs (AMD EPYC, Intel Xeon).", "rev-vdW-DF2 single point in VASP, after a rough start in RPBE, 5 runs (167 to 172 atoms): 273 to 366 s each on 16 vCPUs (AMD EPYC, Intel Xeon).", "RPBE single point in VASP, after a rough start in RPBE, 5 runs (167 to 172 atoms): 334 to 442 s each on 16 vCPUs (AMD EPYC, Intel Xeon).", "HSE06-D3(BJ) single point in VASP, after a rough start in RPBE, 5 runs (167 to 172 atoms): 568 to 825 s each on 32 vCPUs (AMD EPYC, Intel Xeon).", "r²SCAN+rVV10 force constants by finite differences in VASP, 5 runs (167 to 172 atoms): 3,007 to 8,284 s each on 32 vCPUs (AMD EPYC, Intel Xeon).", "r²SCAN+rVV10 force constants by finite differences in VASP, 3 runs (2 to 3 atoms): 263 to 391 s each on 8 vCPUs (AMD EPYC, Intel Xeon)."]}